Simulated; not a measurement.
{"formula": "Cs2Cu3HfF12", "space_group": "R-3m", "property": "electric field gradients and quadrupole couplings", "method": {"name": "r²SCAN+U (U = 3 eV on Cu)", "program": "dft", "known_error": "In our tests on 74 crystals, none a known magnet or with a U, 83 quadrupole couplings lay typically 10% from the measured ones, but small ones can be far off, and in four salts with nearly degenerate d orbitals Fe's Mössbauer splittings were mostly 1.6 to 3 times too large."}, "notes": ["The gradients are for atoms at rest. Vzz is the tensor's principal value of largest size. A coupling is the size of eQVzz/h, for the isotope's tabulated quadrupole moment Q (Stone, IAEA, INDC(NDS)-0833, 2021). A site's number counts its element's sites in the structure's order.", "Spin–orbit coupling is left out, which can move the gradients at and beside Hf. In our tests it moved some heavy elements' by next to nothing, and Bi's in Bi₂Se₃ by over half.", "The remaining notes are on the crystal's structure and ground state.", "A non-collinear magnetic order, of which none was calculated, may be lower.", "In our tests on five chlorides and bromides, the gap in r²SCAN with a U was up to 1.5 eV too narrow. We have tested no fluoride, whose gap may be several eV too narrow.", "r²SCAN+U can choose the wrong magnetic order, or give one to a crystal that really has none."], "caution": "The crystal's structure or ground state is in some doubt; see the notes after the results.", "values": {"sites": {"Cs": {"Vzz_1e21_V_per_m2": -0.33, "asymmetry": 0.54, "isotope": "133Cs", "quadrupole_coupling_size_MHz": 0.027, "highest_NQR_line_MHz": 0.006}, "Cu": {"Vzz_1e21_V_per_m2": -22.4, "asymmetry": 0.05, "Vzz_axis": "at 89° to its shortest bond (to F)", "isotope": "63Cu", "quadrupole_coupling_size_MHz": 119, "highest_NQR_line_MHz": 59.6}, "Hf": {"Vzz_1e21_V_per_m2": 7.42, "asymmetry": 0.02, "isotope": "177Hf", "quadrupole_coupling_size_MHz": 604, "highest_NQR_line_MHz": 129}, "F1": {"Vzz_1e21_V_per_m2": 12.0, "asymmetry": 0.33}, "F2": {"Vzz_1e21_V_per_m2": 2.88, "asymmetry": 0.41}}}, "structure": {"cell": {"a": 7.159, "c": 20.383}, "sites": [["Cs", "6c", 0, 0, 0.3963], ["Cu", "9d", 0.5, 0, 0.5], ["Hf", "3a", 0, 0, 0], ["F", "18h", 0.13, 0.87, 0.1808], ["F", "18h", 0.1342, 0.8658, 0.9453]], "relaxed_in": "r²SCAN+U (U = 3 eV on Cu)", "starting_structure": "a calculated one from the Materials Cloud three-dimensional crystals database, as copied in the data set Massive Atomic Diversity"}, "ground_state": {"method": "r²SCAN+U", "program": "dft", "energy_above_hull_meV_per_atom": 1, "magnetic_order": "antiferromagnetic", "kind_of_order_is_decided_in_this_method": false}, "notes_on_the_results": {"notes": ["Among the atoms of Cu, Vzz lies along 3 different directions.", "By Löwdin's projections, Cu's d orbitals hold 9.15 electrons, and dxy + dx²−y² − (dxz + dyz)/2 − dz² is −0.78, with z along the axis of Vzz. These counts move charge from anions to cations, so they compare only between sites with like neighbours, and to about 0.03 electron. A positive imbalance makes Vzz more positive, but uneven p orbitals, which aren't counted, often outweigh it.", "The gradients are those of the magnetic state, whose order, uneven filling of the orbitals or slight distortion can give a site a gradient or an asymmetry that the structure's symmetry forbids. Where it makes a site's atoms differ, the largest is given. Vzz runs from +11.1 to +12.0 at F1. An NQR line leaves out the hyperfine field of that order, which would split it.", "The remaining notes are on the crystal's structure and ground state.", "The magnetic order is undecided, since the lowest states are too close to rank with confidence.", "The gap depends on the order: in r²SCAN+U and on the same k-points, another state, with a net moment of 1.0 μB per formula unit, has a gap that is 0.17 eV narrower.", "In its magnetic order, a distortion shifts atoms by up to 0.02 Å, which is averaged out in the structure that is given.", "The electrons with a U may settle in several states, and this is the lowest that a search found in this cell."]}, "run_times": {"this_property": ["r²SCAN+U single point with electric field gradients (36 atoms, 100 k-points, spin-polarised): 2.0 min on 16 vCPUs (AMD EPYC).", "r²SCAN+U single point (36 atoms, 100 k-points, spin-polarised): 2.2 min on 16 vCPUs (AMD EPYC).", "Together these used 67 vCPU-minutes."]}}